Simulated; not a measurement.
{"formula": "Ca4SnSb", "space_group": "P4/mmm", "property": "Mössbauer parameters", "of": {"nucleus": "119Sn"}, "method": {"name": "r²SCAN", "program": "dft", "known_error": "In our tests its isomer shifts missed 27 measured ones by 0.12 mm/s on average, and its splittings were typically a quarter off, and too large for tin(II)."}, "notes": ["The parameters are for atoms at rest. Velocities are for the γ ray of 23.87 keV. The splitting has the sign of eQVzz, for the excited level's tabulated quadrupole moment Q of −132 mb (Stone, IAEA, INDC(NDS)-0833, 2021).", "The isomer shift is against CaSnO₃ or SnO₂, from the density at the nucleus by a straight line that is fitted to the measured shifts of 27 sites. How well it ranks similar crystals hasn't been tested.", "Spin–orbit coupling is left out, which can move the gradients at and beside Sn and Sb. In our tests it moved some heavy elements' by next to nothing, and Bi's in Bi₂Se₃ by over half."], "structure": {"cell": {"a": 5.282, "c": 7.441}, "sites": [["Ca", "4i", 0, 0.5, 0.2454], ["Sn", "1a", 0, 0, 0], ["Sb", "1d", 0.5, 0.5, 0.5]], "relaxed_in": "r²SCAN", "starting_structure": "a calculated one from the Alexandria database"}, "values": {"sites": {"Sn": {"isomer_shift_mm_per_s": 1.74, "quadrupole_splitting_mm_per_s": -0.14, "Vzz_1e21_V_per_m2": 1.72, "asymmetry": 0, "Vzz_axis": "along c"}}}, "ground_state": {"method": "r²SCAN", "program": "dft", "energy_above_hull_meV_per_atom": 43, "magnetic_order": "none"}, "notes_on_the_results": {"notes": ["By Löwdin's projections, Sn's valence shell holds 1.43 s and 3.85 p electrons, of which the p orbital along the axis of Vzz holds 1.28 electrons, and the two across it 1.28 each on average. These counts move charge from anions to cations, so they compare only between sites with like neighbours, and to about 0.03 electron. In our tests an imbalance of under 0.2 electron followed the gradient poorly. In a few test crystals an s electron was worth about +3.6 mm/s of shift, and a p electron −0.4."]}, "run_times": {"this_property": ["r²SCAN single point with electric field gradients (6 atoms, 1,936 k-points): 10 s on 16 vCPUs (AMD EPYC).", "r²SCAN single point with electric field gradients (6 atoms, 864 k-points): 18 s on 4 vCPUs (AMD EPYC).", "r²SCAN single point (6 atoms, 490 k-points): 19 s on 4 vCPUs (AMD EPYC).", "Together these used 5.1 vCPU-minutes."]}}